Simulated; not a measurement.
{"material": "amorphous TiO₂", "defect": "F in place of O", "method": "These results are calculated by density functional theory, in the hybrid HSE06 unless a key names another functional. The film is modelled by 6 periodic cells, with no surface, which were chosen from 8 for a low energy and a wide gap. First the learned potential PET-MAD-S 1.6 quenched them from the melt at about 50 K/ps, with springs to keep hot anions from pairing. r²SCAN then aged each by keeping whichever of over 100 local disturbances lowered it, and r²SCAN+rVV10 relaxed it to zero stress. Plain r²SCAN then relaxed its atoms once more. Each site is a random O atom of a cell. The film only relaxes about the defect, and isn't melted or annealed with it, so an impurity that was there during growth may be bonded otherwise. Our plane-wave PAW DFT code relaxed each charge at fixed volume and spin, first in r²SCAN (500 eV) from distorted starts and from the neighbouring charges' structures, and then in HSE06 (450 eV) from the best of those, at Γ. Spin–orbit coupling and zero-point motion are left out. Charged cells have Kumagai and Oba's correction, and vertical levels that of Gake et al., both in our own code, with the film's dielectric constants from perturbation theory in r²SCAN, at Γ in one to three of its cells.", "known_error": "In our tests, mostly on vacancies, H and main-group guests in oxides and nitrides, a site's thermodynamic level in HSE06 moved by 0.05 eV in VASP at the same structures (root mean square), by 0.2 in a cell four times as large, and by 0.2 with 60% more starts, which moved a mean of six sites by 0.1. Most hardly moved, and a few by 1 eV or more. Those starts moved HSE06's vertical levels by 0.4 eV, and formation energies in both HSE06 and r²SCAN by 0.2, apart from two sites in Si₃N₄. Where we compared them, HSE06's gaps of such cells lay from about 1.5 eV under measured ones (SiO₂ and AlN) to about 1 over (Nb₂O₅), so whether a level near an edge is in a real film's gap isn't settled.", "check_against_measurements": "In HSE06, eleven vertical levels in amorphous oxides were 0.9 eV from measured absorption, photoemission and detrapping energies (root mean square), which misses our bar of 0.6, though an absorption also has the attraction that these leave out. The error in a change was 1.2 eV, against 2.1 for predicting none. HSE06's thermodynamic levels in two silicate glasses failed against redox potentials in melts: under 80% of pairs were in order, and changes were worse than predicting none. A melt compensates each charge and these cells don't, and the errors follow the defect's charge, by about 1 eV for each unit.", "definitions": "A level is the Fermi level at which two relaxed charges are equal in energy, whatever barrier lies between them. A vertical level keeps the atoms of its first charge, and has no attraction between electron and hole. Each method's edges are its own highest filled and lowest empty levels of the same cell with nothing added. They can be tail states, and they and the film's own traps can lie on the miscoordinated atoms that a fast quench leaves. U is the level at which a charge gains an electron less that at which it loses one. It is given only at sites where every carrier is on or beside the defect, so its mean needn't be the difference of the mean levels. A carrier counts as spread if under about half of it lies in a sphere of 15 atoms' volume. So small a cell can't hold a shallow, hydrogen-like state. A state with no unpaired electron is spin-restricted. Each method has its own state of each charge, which is the lowest that it found, except that one with a spread carrier has to be 0.7 eV lower to count, and one with a carrier trapped elsewhere 0.5 eV. Charges that weren't tried can be lower, as the film itself can trap further carriers. A bond is any contact within 0.45 Å of the covalent radii's sum that no third atom bridges at over 80°. Formation energies have the Fermi level at the method's own valence edge, and exchange atoms with F₂ molecules and O₂ molecules. They leave out what the glass itself gained, where undoing the defect shows a gain. An atom's spin or share is that in its Voronoi cell.", "charges_tried": ["+1", "0", "−1"], "site": "4 of 6", "place_angstrom": [0.58, 3.67, 9.79], "bonds_of_the_O_that_was_there_in_r2scan": "Ti at 1.86, Ti at 1.88, Ti at 2.05 Å", "the_host_cells_atoms_by_number_of_bonds_in_r2scan": {"O": {"2": 16, "3": 46, "4": 10}, "Ti": {"4": 2, "5": 7, "6": 22, "7": 5}}, "structure_before_relaxing_made_from_the_r2scan_host": {"lattice_angstrom": [[10.589, 0.21, 0.247], [0.209, 10.843, 0.093], [0.248, 0.098, 10.787]], "positions_angstrom": {"O1": [4.36, 4.48, 0.69], "O2": [4.4, 3.55, 3.91], "O3": [6.6, 5.68, 9.8], "O4": [8.26, 1.69, 6.59], "O5": [0.23, 1.23, 9.55], "O6": [7.53, 3.65, 0.26], "O7": [5.27, 7.75, 9.95], "O8": [6.3, 8.4, 4.4], "O9": [2.71, 1.0, 9.96], "O10": [9.65, 1.86, 1.42], "O11": [5.15, 6.38, 3.42], "O12": [9.17, 4.1, 5.79], "O13": [9.73, 1.47, 4.36], "O14": [2.16, 7.64, 7.29], "O15": [6.7, 1.44, 4.33], "O16": [5.92, 8.26, 1.43], "O17": [1.65, 4.91, 0.65], "O18": [1.21, 3.0, 5.16], "O19": [9.97, 8.36, 7.82], "O20": [5.02, 11.01, 8.32], "O21": [1.53, 2.36, 2.55], "O22": [9.52, 4.67, 0.93], "O23": [6.15, 6.33, 6.13], "O24": [5.36, 10.74, 5.59], "O25": [3.48, 8.51, 4.7], "O26": [8.58, 3.46, 3.26], "O27": [1.55, 10.95, 1.4], "O28": [8.72, 2.81, 9.04], "O29": [8.7, 8.13, 2.75], "O30": [2.65, 4.91, 3.05], "O31": [4.94, 8.17, 7.07], "O32": [1.84, 6.01, 9.26], "O33": [10.25, 10.26, 3.14], "O34": [4.23, 5.68, 8.46], "O35": [10.91, 2.48, 7.53], "O36": [5.1, 2.55, 6.89], "O37": [10.17, 9.68, 0.49], "O38": [9.34, 7.13, 9.93], "O39": [0.26, 6.91, 0.8], "O40": [6.67, 3.71, 5.25], "O41": [6.74, 1.2, 0.63], "O42": [2.88, 9.31, 10.65], "O43": [2.73, 1.71, 7.47], "O44": [11.11, 8.79, 5.41], "O45": [5.82, 2.89, 9.52], "O46": [7.45, 5.16, 7.65], "O47": [3.3, 1.69, 4.91], "O48": [8.9, 10.67, 8.82], "O49": [8.42, 9.99, 5.31], "O50": [7.3, 6.3, 1.31], "O51": [4.2, 1.84, 1.37], "O52": [4.95, 10.31, 0.23], "O53": [2.67, 10.22, 6.71], "O54": [10.02, 5.3, 8.28], "O55": [1.89, 4.13, 7.5], "O56": [6.98, 10.3, 2.7], "O57": [10.8, 6.26, 3.55], "O58": [3.26, 3.32, 9.47], "O59": [7.68, 5.84, 3.73], "O60": [0.97, 5.72, 5.89], "O61": [1.43, 8.18, 2.59], "O62": [10.82, 11.07, 6.74], "O63": [1.62, 10.93, 4.31], "O64": [6.15, 3.85, 2.23], "O65": [8.93, 6.74, 6.02], "O66": [0.88, 9.55, 8.85], "O67": [3.35, 6.85, 1.35], "O68": [7.35, 7.69, 8.48], "O69": [3.64, 5.91, 5.79], "O70": [7.95, 9.17, 10.67], "O71": [3.68, 9.83, 2.31], "Ti72": [6.67, 10.25, 0.93], "Ti73": [4.72, 7.19, 5.14], "Ti74": [4.5, 4.93, 2.55], "Ti75": [3.33, 4.97, 10.17], "Ti76": [9.33, 1.34, 7.91], "Ti77": [10.54, 7.0, 5.12], "Ti78": [0.19, 1.1, 2.45], "Ti79": [3.29, 0.39, 0.86], "Ti80": [7.06, 7.41, 10.6], "Ti81": [7.59, 5.26, 5.56], "Ti82": [10.26, 8.7, 2.05], "Ti83": [9.67, 3.01, 10.75], "Ti84": [5.87, 6.61, 8.03], "Ti85": [2.47, 3.14, 3.86], "Ti86": [4.48, 9.92, 6.96], "Ti87": [1.69, 1.22, 5.97], "Ti88": [2.62, 5.83, 7.33], "Ti89": [1.63, 6.22, 1.99], "Ti90": [8.24, 2.57, 4.84], "Ti91": [4.11, 8.37, 0.59], "Ti92": [1.15, 9.03, 7.07], "Ti93": [7.24, 4.03, 9.18], "Ti94": [2.43, 9.41, 3.56], "Ti95": [5.74, 2.72, 0.76], "Ti96": [8.95, 6.79, 8.0], "Ti97": [1.48, 10.5, 10.35], "Ti98": [6.82, 10.24, 4.49], "Ti99": [10.8, 4.31, 6.84], "Ti100": [9.6, 9.2, 9.55], "Ti101": [10.9, 5.87, 10.48], "Ti102": [1.59, 2.42, 8.87], "Ti103": [5.2, 2.29, 5.07], "Ti104": [4.44, 1.93, 8.4], "Ti105": [7.01, 7.44, 2.92], "Ti106": [10.11, 10.49, 5.02], "Ti107": [7.96, 4.62, 2.05], "F108": [0.58, 3.67, 9.79]}}, "gap_in_hse06_ev": 4.23, "gap_in_r2scan_ev": 2.96, "levels": [{"charges": "+1/0", "above_valence_edge_in_hse06_ev": 3.57, "below_conduction_edge_in_hse06_ev": 0.66, "above_valence_edge_in_r2scan_ev": 2.78, "notes_on_hse06": ["Here the spin changes on the atoms beside the F, and hardly on the F itself."]}, {"charges": "0/−1", "above_valence_edge_in_hse06_ev": 3.56, "below_conduction_edge_in_hse06_ev": 0.67, "above_valence_edge_in_r2scan_ev": 3.02, "notes_on_hse06": ["Here a carrier lies mainly on the film's atoms beyond the defect's first neighbours at charge −1, in a trap that the film has anyway or that the defect made."]}, {"charges": "+1/−1", "above_valence_edge_in_hse06_ev": 3.57, "below_conduction_edge_in_hse06_ev": 0.67, "above_valence_edge_in_r2scan_ev": 2.9, "notes_on_hse06": ["Here a carrier lies mainly on the film's atoms beyond the defect's first neighbours at charge −1, in a trap that the film has anyway or that the defect made."]}], "vertical_levels": [{"from_charge": "0", "to_charge": "+1", "above_valence_edge_in_hse06_ev": 2.65, "below_conduction_edge_in_hse06_ev": 1.58}], "states_in_hse06": [{"charge": "+1", "unpaired_electrons": 0, "lowest_of_the_charges_tried_at_fermi_levels": "below 3.57 eV", "formation_energy_in_hse06_ev": -3.86, "formation_energy_in_r2scan_ev": -2.89, "correction_included_in_hse06_ev": 0.03, "bonds_of_the_added_F": "Ti at 1.92, Ti at 2.10 Å", "other_minima": [{"uncorrected_energy_over_this_in_hse06_ev": 0.27, "unpaired_electrons": 0}], "unpaired_electrons_tried_in_either_method": [0], "starts": {"HSE06": 2, "r²SCAN": 8}, "largest_force_ev_per_angstrom": 0.036, "relaxed_positions_of_atoms_that_moved_over_0.15_angstrom": {"O3": [6.69, 5.5, 9.8], "O6": [7.5, 3.36, 0.4], "O7": [5.26, 7.62, 10.08], "O10": [9.86, 1.96, 1.52], "O21": [1.72, 2.38, 2.58], "O22": [9.48, 4.99, 1.09], "O24": [5.36, 10.53, 5.63], "O26": [8.41, 3.33, 3.17], "O28": [8.61, 2.59, 9.02], "O29": [8.63, 8.23, 2.63], "O30": [2.56, 5.03, 3.15], "O38": [9.6, 7.11, 9.86], "O39": [0.34, 7.05, 0.85], "O41": [7.63, 0.68, 0.31], "O46": [7.05, 4.8, 7.53], "O51": [4.45, 1.82, 1.27], "O54": [9.69, 5.11, 8.12], "O56": [6.81, 10.48, 2.66], "O57": [10.78, 6.49, 3.6], "O64": [6.01, 4.06, 2.21], "O67": [3.45, 6.88, 1.57], "O68": [7.37, 7.44, 8.48], "O70": [8.01, 8.96, 10.62], "Ti72": [6.76, 10.09, 0.93], "Ti74": [4.41, 5.11, 2.59], "Ti75": [3.2, 5.01, 10.05], "Ti78": [0.35, 1.12, 2.49], "Ti83": [9.05, 2.03, 10.83], "Ti84": [5.87, 6.41, 7.97], "Ti89": [1.66, 6.35, 2.08], "Ti93": [7.26, 3.91, 9.07], "Ti95": [5.49, 3.17, 0.7], "Ti101": [10.87, 5.91, 10.75], "Ti103": [5.21, 2.46, 5.07]}}, {"charge": "0", "unpaired_electrons": 1, "carriers": "on or beside the defect", "formation_energy_in_hse06_ev": -0.29, "formation_energy_in_r2scan_ev": -0.11, "bonds_of_the_added_F": "Ti at 2.00, Ti at 2.04 Å", "atoms_with_most_spin": [{"atom": "Ti102", "spin": 0.78, "from_the_added_atom_angstrom": 2.0, "bonds": "O at 1.99, F at 2.00, O at 2.02, O at 2.06, O at 2.07, O at 2.16, O at 2.19 Å"}], "other_minima": [{"uncorrected_energy_over_this_in_hse06_ev": 0.26, "unpaired_electrons": 1, "carriers": "some trapped elsewhere in the film"}, {"uncorrected_energy_over_this_in_hse06_ev": 0.4, "unpaired_electrons": 1}], "unpaired_electrons_tried_in_either_method": [1], "starts": {"HSE06": 4, "r²SCAN": 13}, "largest_force_ev_per_angstrom": 0.012, "relaxed_positions_of_atoms_that_moved_over_0.15_angstrom": {"O3": [6.69, 5.52, 9.79], "O5": [0.15, 1.12, 9.66], "O6": [7.52, 3.4, 0.38], "O7": [5.27, 7.63, 10.06], "O10": [9.85, 1.96, 1.55], "O21": [1.72, 2.36, 2.56], "O22": [9.49, 5.03, 1.19], "O24": [5.36, 10.56, 5.63], "O26": [8.41, 3.31, 3.18], "O28": [8.61, 2.58, 9.01], "O29": [8.63, 8.2, 2.63], "O38": [9.56, 7.06, 9.88], "O39": [0.37, 7.04, 0.84], "O41": [7.62, 0.7, 0.31], "O46": [7.09, 4.84, 7.53], "O48": [8.98, 10.54, 8.77], "O50": [7.14, 6.23, 1.33], "O51": [4.43, 1.81, 1.22], "O52": [5.11, 10.31, 0.2], "O54": [9.69, 5.09, 8.12], "O56": [6.83, 10.48, 2.66], "O57": [10.8, 6.5, 3.59], "O64": [6.01, 4.01, 2.22], "O67": [3.45, 6.88, 1.55], "O68": [7.37, 7.46, 8.48], "O70": [8.0, 8.96, 10.62], "Ti72": [6.77, 10.1, 0.92], "Ti74": [4.43, 5.09, 2.59], "Ti75": [3.22, 5.01, 10.06], "Ti78": [0.36, 1.11, 2.52], "Ti83": [9.08, 2.03, 10.83], "Ti84": [5.87, 6.43, 7.97], "Ti93": [7.29, 3.92, 9.08], "Ti95": [5.5, 3.17, 0.68], "Ti101": [10.87, 5.87, 10.76], "F108": [0.34, 3.72, 9.9]}}, {"charge": "−1", "unpaired_electrons": 2, "carriers": "some trapped elsewhere in the film", "lowest_of_the_charges_tried_at_fermi_levels": "above 3.57 eV", "formation_energy_in_hse06_ev": 3.27, "formation_energy_in_r2scan_ev": 2.9, "correction_included_in_hse06_ev": 0.03, "bonds_of_the_added_F": "Ti at 1.98, Ti at 2.00, Ti at 2.18 Å", "atoms_with_most_spin": [{"atom": "Ti87", "spin": 0.86, "from_the_added_atom_angstrom": 4.8, "bonds": "O at 2.02, O at 2.06, O at 2.08, O at 2.10, O at 2.14, O at 2.19, O at 2.27 Å"}, {"atom": "Ti93", "spin": 0.82, "from_the_added_atom_angstrom": 4.0, "bonds": "O at 1.93, O at 1.95, O at 1.97, O at 1.99, O at 2.11 Å"}], "other_minima": [{"uncorrected_energy_over_this_in_hse06_ev": 0.28, "unpaired_electrons": 2}, {"uncorrected_energy_over_this_in_hse06_ev": 0.65, "unpaired_electrons": 0}, {"uncorrected_energy_over_this_in_hse06_ev": 0.71, "unpaired_electrons": 0}], "unpaired_electrons_tried_in_either_method": [0, 2], "starts": {"HSE06": 4, "r²SCAN": 17}, "largest_force_ev_per_angstrom": 0.042, "relaxed_positions_of_atoms_that_moved_over_0.15_angstrom": {"O6": [7.55, 3.49, 0.35], "O24": [5.33, 10.56, 5.6], "O47": [3.44, 1.74, 4.83], "Ti102": [1.72, 2.37, 8.74]}}]}